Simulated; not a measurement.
{"formula": "Zr5Ti7O24", "space_group": "Pc", "property": "point defect", "of": {"defect": "interstitial Ti"}, "method": {"name": "r²SCAN supercell at one k-point, searched from several starting structures in PBEsol, relaxed in VASP, given its energies by single points in our DFT code, corrected for its size, and set against HSE06's band edges", "program": "VASP 6.6.1 for the supercells' structures, with our DFT code for their energies, our DFT code for the band edges and the permittivity, our DFT code for the search for higher spins, and pydefect 0.10.1 for the correction", "known_error": "This sort of defect wasn't checked systematically, but donors' levels deeper than 0.1 eV were 0.4 eV from measured ones on average, and anion vacancies' 0.6 eV; formation energies were 0.5 eV off for Schottky and Frenkel pairs, nearly all in halides, and a like calculation of neutral oxygen vacancies was 0.8 eV off. All those tests but the oxygen vacancies' had VASP's energies for the supercells, and not our DFT code's. For those energies the cells weren't relaxed again in our DFT code, which would usually change the energies only slightly. A capture's relaxation and emission peak are more sensitive to that."}, "notes": ["Charges from +5 to 0 were calculated, in a supercell of 144 atoms whose images lie 10.7 Å apart. There, at one mean-value k-point, away from Γ, VASP relaxed 15 defect structures with PBEsol, and then, with r²SCAN, the best at each charge that the defect held. A relaxation stops, often at its first step in the second functional, once it is predicted to gain under 4 meV more in the first or 8 meV in the second, and that gain is counted. One that runs out of steps may have up to 50 meV left. The size correction (after Kumagai and Oba) uses a static permittivity of 22 to 65 by axis.", "The remaining notes are on the crystal's structure and ground state.", "In a wide-gap oxide of Ti, V, Nb, Ta, Mo or W, the gap in r²SCAN is typically 0 to 15% below the measured edge of absorption, by our tests."], "caution": "Some of these results are doubtful; see the notes after them.", "structure": {"cell": {"a": 5.352, "b": 14.392, "c": 11.375, "beta": 118.16}, "sites": [["Zr", "2a", 0, 0.0793, 0], ["Zr", "2a", -0.0001, 0.2516, 0.466], ["Zr", "2a", 0.2874, 0.2568, 0.2207], ["Zr", "2a", 0.4994, 0.2549, 0.9707], ["Zr", "2a", 0.7786, 0.251, 0.7159], ["Ti", "2a", 0.2982, 0.4179, 0.6835], ["Ti", "2a", 0.3534, 0.0835, 0.7489], ["Ti", "2a", 0.4155, 0.4204, 0.4347], ["Ti", "2a", 0.4724, 0.0847, 0.4928], ["Ti", "2a", 0.8022, 0.4223, 0.1843], ["Ti", "2a", 0.8403, 0.0845, 0.2418], ["Ti", "2a", 0.9175, 0.419, 0.9337], ["O", "2a", 0.0141, 0.3302, 0.6259], ["O", "2a", 0.0565, 0.34, 0.328], ["O", "2a", 0.072, 0.0065, 0.1698], ["O", "2a", 0.0834, 0.3317, 0.8738], ["O", "2a", 0.0777, 0.0225, 0.4038], ["O", "2a", 0.1894, 0.4887, 0.5177], ["O", "2a", 0.1939, 0.1678, 0.8156], ["O", "2a", 0.198, 0.4902, 0.2686], ["O", "2a", 0.2263, 0.1692, 0.3536], ["O", "2a", 0.2847, 0.1814, 0.065], ["O", "2a", 0.3235, 0.1621, 0.6029], ["O", "2a", 0.4477, 0.3372, 0.5779], ["O", "2a", 0.5115, 0.3382, 0.1253], ["O", "2a", 0.5539, 0.3383, 0.8287], ["O", "2a", 0.5504, 0.0024, 0.6509], ["O", "2a", 0.5774, 0.0079, 0.909], ["O", "2a", 0.5922, 0.3347, 0.3775], ["O", "2a", 0.6928, 0.4904, 0.0182], ["O", "2a", 0.6956, 0.4869, 0.7674], ["O", "2a", 0.6945, 0.1738, 0.3105], ["O", "2a", 0.7139, 0.1636, 0.8478], ["O", "2a", 0.7669, 0.1699, 0.5606], ["O", "2a", 0.8276, 0.1657, 0.1039], ["O", "2a", 0.9457, 0.339, 0.0776]], "relaxed_in": "r²SCAN", "starting_structure": "a calculated one from the Materials Project"}, "values": {"host_band_gap_eV": 4.84, "stable_charges": null, "transition_levels": [{"charges": "+4/+3", "above_valence_band_eV": 3.6, "below_conduction_band_eV": 1.24}, {"charges": "+3/+2", "above_valence_band_eV": 3.64, "below_conduction_band_eV": 1.19}, {"charges": "+2/+1", "above_valence_band_eV": 4.03, "below_conduction_band_eV": 0.81}, {"charges": "+1/0", "above_valence_band_eV": null, "below_conduction_band_eV": null}], "formation_energy_with_fermi_level_at_valence_band_top_eV": {"+4": -13.33, "+3": -9.73, "+2": -6.09, "+1": -2.06, "0": null}, "formation_energy_with_fermi_level_in_mid_gap_eV": -3.65, "growth_for_these_energies": {"favours_the_defect": "most", "chemical_potentials_from_elements_at_0_K_eV": {"Ti": -1.98}, "in_equilibrium_with": ["the phases into which the crystal would decompose, in its place", "solid TiO₂ from the Materials Project", "solid Ti₅O₉"]}, "opposite_growth": {"chemical_potentials_from_elements_at_0_K_eV": {"Ti": -7.78}, "in_equilibrium_with": ["the phases into which the crystal would decompose, in its place", "O₂ gas at 1000 K and 1 bar", "solid TiO₂ from the Materials Project"], "adds_to_formation_energy_eV": 5.8}, "unpaired_electrons": {"+4": 0, "+3": 1, "+2": 2, "+1": 1, "0": null}, "capture_of_a_carrier": {"charge_before": 3, "captures": "hole", "zero_phonon_line_eV": 3.59, "relaxation_energy_eV": 0.88, "mean_phonon_energy_meV": 76, "huang_rhys_factor": 11.7, "classical_barrier_to_nonradiative_capture_eV": 2.08, "emission_peak_if_radiative_eV": 2.71, "emission_width_at_300_K_eV": 0.64}}, "ground_state": {"method": "r²SCAN", "program": "our DFT code", "energy_above_hull_meV_per_atom": 13, "magnetic_order": "none"}, "notes_on_the_results": {"notes": ["Aligned by the mean electrostatic potential, HSE06's valence-band top lies 0.68 eV below r²SCAN's, and its conduction-band bottom 0.60 eV above r²SCAN's, whose gap is 3.55 eV with the supercell's settings. Unless it is said below, a deep level stays put while those edges move, so its depth changes by that edge's shift.", "The formation energies and levels are from single points in our DFT code with r²SCAN, at the same k-point, on the structures that VASP relaxed: the perfect cell's and the defect's at charges of +5, +4, +3, +2, +1 and 0. The elements' energies are our DFT code's too, as the chemical potentials are. The structures, the spins, the orbitals that decide which states count and the relaxation that follows a capture are VASP's. So are r²SCAN's own gap and band edges above, and the energy by which the perfect crystal traps a carrier, which therefore compares only roughly with the energies here.", "It isn't clear whether one of its orbitals shifts with a band edge from r²SCAN to HSE06, which leaves its level (+5/+4) unsettled.", "At a charge of +4, it has 6 O at 1.85 to 2.03 Å. At a charge of +3, with one unpaired electron and 75% of the atoms' spin on two Ti, it has 6 O at 1.88 to 2.08 Å. At a charge of +5, with one unpaired electron and 71% of the atoms' spin on two O, it has 6 O at 1.86 to 2.01 Å. At a charge of +2, with two unpaired electrons and 83% of the atoms' spin on three Ti, it has 6 O at 1.91 to 2.09 Å. At a charge of +1, with one unpaired electron and 89% of the atoms' spin on four Ti, it has 6 O at 1.94 to 2.11 Å.", "These energies put the crystal 13 meV per atom above its competing phases of other formulas, which is within the functional's error, so it is taken as level with them, which narrows the chemical potentials' range or fixes them. From its element at 0 K, whatever else that would form, it costs 1.98 eV less.", "Where a closed shell's last filled and first empty orbitals lay close in energy and were at least partly localised, our DFT code relaxed it in r²SCAN both without spin and as a triplet. For the charge of 0, where they lay 0.09 eV apart, the triplet puts an electron into the conduction band, and so isn't counted as a state of the defect; its total energy is 0.26 eV lower than the closed shell's. With the true, wider gap the defect might hold such a triplet, so the spin at 0 is unsure in r²SCAN. No state with opposed spins and no net moment was sought.", "For the charge of 0 the higher spin is passed over only for how its spread carriers are counted. With the true, wider gap the defect might hold them otherwise than in r²SCAN, and that spin might then be the lower. So the energy at a charge of 0 turns on that, and isn't settled. That leaves the list of stable charges and the level (+1/0) unsettled.", "At a charge of +3 the defect can capture a hole from the valence-band top, which frees 3.59 eV. The atoms then move, by 1.9 amu^½ Å in mass-weighted distance, and give 0.88 eV to phonons, so the emission peaks at 2.71 eV. Of that relaxation, 0.31 eV is the correction for the cell's size, mostly for the ions' polarisation beyond it. The motion and its forces are only those within the cell. By the forces that set off that motion, the phonons' mean energy is 76 meV, and so the Huang–Rhys factor is 12. That makes the band 0.61 eV wide at half its height in the cold, and 0.64 eV at 300 K. The two states' parabolas cross 2.1 eV up, which is the classical barrier to capture without light. Any error in HSE06's gap passes into these energies. Stiff modes rule the phonons' mean energy, so the Huang–Rhys factor is a lower bound. This isn't the light of a transition within Ti's own d or f shells, which wasn't calculated. The hole is taken from its band's edge, though by this method it first traps itself in this crystal, by 0.58 eV, which would lower the zero-phonon line by as much. In our tests in GaN, this method's emission peaks were 0.15 to 0.9 eV too low.", "Where Ti has a partly filled d or f shell, its levels are less sure, since r²SCAN misplaces such a shell. No run was made at a negative charge, since the search stops where PBEsol shows no level of the defect's own for more electrons, so such a state isn't ruled out. At a charge of +5 the correction for the cell's size is 1.3 eV. It takes the charge as a point, and hasn't been tested here at so high a charge, so what rests on that state is less sure than usual.", "The energy at a charge of +5 turns on whether one of its orbitals shifts with a band edge from r²SCAN to HSE06, so neither that nor its levels are settled. Whether a charge more positive than +4 is stable isn't known, since that turns on an energy that this method can't give.", "These numbers aren't settled, and are only for information. The charges that came out stable are +5, +4, +3, +2, +1 and 0. With the Fermi level at the valence-band top, the formation energy came out at −13.91 eV at a charge of +5 and 2.38 eV at 0. Counted from the valence-band top, the runs put the level (+5/+4) at 0.58 eV and the level (+1/0) at 4.44 eV.", "O₂ is taken as no richer than at 1000 K and 1 bar, and all else is at 0 K. With the Fermi level less than 3.33 eV above the valence-band top its energy is below zero, so it would form until it had pushed the Fermi level back.", "The charge +3 is stable by only 0.02 eV, which is within this method's error, so it may not be stable at all. Its structure at a charge of 0 isn't described here, and may differ by bonds that are broken or made. Each charge's spin was chosen at a k-point that splits degenerate levels, and in PBEsol unless another came close there or a triplet was run as above, so a higher one may be the true one. Only its likeliest places were calculated, so a lower one may have been missed. Only the nearest neighbours are listed, so longer bonds may be left out. In such a compound of Ti, HSE06's gap may be too wide as well as too narrow, and the levels' depths err with it. The edges' error also passes into the formation energies of charged states, and of those with a shallow or localised carrier."]}, "run_times": {"this_property": ["Our DFT code, r²SCAN single point, 8 runs: from 83 s (72 atoms, 20 k-points) to 6.7 min (145 atoms, 1 k-point, spin-polarised, charged cell) on 4 vCPUs (Intel Xeon), summing to 28 min.", "Our DFT code, HSE06 single point with band energies (72 atoms, 8 k-points, bands at 3 k-points): 11 min on 32 vCPUs (Intel Xeon).", "Our DFT code, r²SCAN single point with band energies (72 atoms, 24 k-points, bands at 4 k-points): 99 s on 4 vCPUs (AMD EPYC 9R45).", "Our DFT code, r²SCAN DFPT Γ-point phonons, permittivity and Born charges with their ground state (72 atoms, 20 k-points, further k-points of its own for the field's response): 17 min on 16 vCPUs (AMD EPYC).", "pydefect, finite-size charge corrections, 21 runs: 2 to 4 s each on 4 vCPUs, summing to 56 s.", "Our DFT code, r²SCAN relaxation of a supercell's atoms, to compare its spins (145 atoms, 1 k-point, 4 steps): 5.8 min on 4 vCPUs (Intel Xeon).", "Our DFT code, r²SCAN relaxation of a supercell's atoms, to compare its spins (145 atoms, 1 k-point, spin-polarised, 7 steps): 6.6 min on 16 vCPUs (Intel Xeon).", "Its runs, timed or not, include those on the perfect crystal, and any on an element, but not those behind its hull of competing phases."]}}